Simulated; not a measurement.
{"formula": "YPd4ZnAl2", "space_group": "R-3m", "property": "plasma frequency and Fermi velocity", "method": {"name": "r²SCAN", "program": "The DFT code and BoltzTraP2 26.3.1", "known_error": "In our tests on 28 metals, its plasma frequencies missed the measured ones by 13% in the median and were mostly too high, most of all in the magnets Fe and FeSn, at 1.7 and 2.6 times the measured."}, "notes": ["BoltzTraP2 interpolated the bands from 169 irreducible k-points. The sums over the Fermi surface are at 300 K, without spin–orbit coupling. The plasma frequency is Drude's, unscreened. All electrons are taken to have one mean free path λ, which isn't calculated. Correlations that make electrons heavier are left out."], "structure": {"cell": {"a": 4.264, "c": 25.373}, "sites": [["Y", "3a", 0, 0, 0], ["Pd", "6c", 0, 0, 0.1319], ["Pd", "6c", 0, 0, 0.4018], ["Zn", "3b", 0, 0, 0.5], ["Al", "6c", 0, 0, 0.2394]], "relaxed_in": "r²SCAN", "starting_structure": "a calculated one from the Alexandria database"}, "values": {"plasma_frequency_eV": 5.43, "rms_fermi_velocity_1e5_m_per_s": 6.89, "resistivity_times_mean_free_path_1e-16_ohm_m2": 12.4, "lowest_plasma_frequency_eV": 4.38, "highest_plasma_frequency_eV": 5.88, "resistivity_times_mean_free_path_along_best_axis_1e-16_ohm_m2": 10.4, "resistivity_times_mean_free_path_along_worst_axis_1e-16_ohm_m2": 20.1}, "ground_state": {"method": "r²SCAN", "program": "dft", "energy_above_hull_meV_per_atom": 68, "magnetic_order": "none"}, "notes_on_the_results": {"notes": ["The plasma frequency is 5.88 eV in the ab plane and 4.38 along c, with a root mean square of 5.43. On their own k-mesh, these sums have 0.39 states per eV and atom at the Fermi level.", "The resistivity times λ is 10.4 × 10⁻¹⁶ Ω m² in the ab plane and 20.1 along c, with a harmonic mean of 12.4."]}, "run_times": {"this_property": ["r²SCAN single point with band energies (8 atoms, 392 k-points, bands at 66 k-points): 13 s on 4 vCPUs (AMD EPYC).", "r²SCAN single point with band energies, 2 runs (8 atoms, 392 k-points): 10 s (bands at 169 k-points) and 11 s (bands at 320 k-points) on 16 vCPUs (AMD EPYC).", "BoltzTraP2, band interpolation and Boltzmann transport, 2 runs (8 atoms, 5 bands): 17 s (66 irreducible k-points) and 20 s (169 irreducible k-points) on 4 vCPUs (AMD EPYC).", "Together these used 8.9 vCPU-minutes."]}}